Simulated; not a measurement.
{"formula": "CaMgBe2H8", "space_group": "P-3", "property": "band gap", "method": {"name": "HSE06, without phonons or spin–orbit coupling, but for the values that name the coupling", "program": "dft", "known_error": "In our tests on crystals other than halides to which it gave 4 to 6 eV, HSE06 missed 14 measured band gaps by 0.4 eV on average, nearly always too narrow, and 28 edges of absorption by as much, either way."}, "notes": ["HSE06's band edges were sought on its k-mesh, at points where the ground state's bands lie at or near their edges, and where its own levels pointed to a narrower gap. So a place that symmetry doesn't fix is usually taken from those bands, and is only rough.", "Coordinates of k are in the reciprocal axes of the conventional cell."], "values": {"band_gap_eV": 5.19, "gap_type": "indirect", "valence_top_at": "near k = (0.01, 0.09, 0.03)", "conduction_bottom_at": "M", "least_direct_gap_eV": 5.52, "least_direct_gap_at": "near k = (0.2, −0.18, 0.27)", "band_gap_with_spin_orbit_eV": 5.19}, "structure": {"cell": {"a": 4.401, "c": 6.648}, "sites": [["Ca", "1a", 0, 0, 0], ["Mg", "1b", 0, 0, 0.5], ["Be", "2d", "1/3", "2/3", 0.2494], ["H", "2d", "1/3", "2/3", 0.0351], ["H", "6g", 0.0495, 0.3377, 0.3059]], "relaxed_in": "r²SCAN", "starting_structure": "a calculated one from the Alexandria database"}, "ground_state": {"method": "r²SCAN", "program": "dft", "energy_above_hull_meV_per_atom": 5, "band_gap_eV": 4.51, "magnetic_order": "none"}, "notes_on_the_results": {"notes": ["Spin–orbit coupling doesn't change the gap in r²SCAN on this structure, and so is taken not to change HSE06's."]}, "run_times": {"this_property": ["HSE06 single point with band energies (12 atoms, 48 k-points, bands at 6 k-points): 6 s on 16 vCPUs (AMD EPYC).", "r²SCAN+SOC single point with band energies (12 atoms, 81 k-points, with a search for the band edges over many further k-points): 6 s on 16 vCPUs (AMD EPYC).", "Together these used 3.2 vCPU-minutes.", "Of these, the runs added for a study of the band edges with spin–orbit coupling (methods run: r²SCAN+SOC) used 96 vCPU-seconds.", "A calculation may also rest on runs that weren't added for it."]}}